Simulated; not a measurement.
{"property": "migration barrier of a dopant or an impurity", "host": "ZrSiO4", "host_structure": "zircon-type", "guest": "Hf", "defect": "interstitial Hf", "charge": 2, "unpaired_electrons": 0, "choice_of_charge": "A rough first look in r²SCAN tried the charges +4, +3 and +2. This one was taken as the lowest of those over part of the gap. It needn't be the stable one at a given Fermi level.", "definition": "The highest point of the lowest path that was found on which the guest can travel without end in at least one direction, counted from the defect's lowest form (a form is a relaxed local minimum), at a fixed charge and spin. As for diffusion in equilibrium, the path needn't pass through that form, though a guest that starts there has to get out of it first. The guest may take a host atom's site while that atom stays beside it (within 3.3 Å for the lowest form, unless the path has a lower one, and about 4.7 Å on the way, or 0.3 Å more in the larger cell). It leaves out the energy to form the defect, and any trapping at others.", "method": "Plane-wave PAW DFT in our DFT code, on the host's r²SCAN lattice, with the supercell fixed and all atoms free. Forms were relaxed from many starts and joined by climbing-image elastic bands, in r²SCAN at 420 eV, in 96 sites with one mean-value k-point. The search then went on from its low forms and hops in 324 sites with the Γ point. In all it took 170 relaxations and 144 bands in r²SCAN. r²SCAN's barrier is from single points on the deciding structures, at 520 eV with one mean-value k-point. HSE06's adds to each of those the change from r²SCAN to HSE06 in the 96-site cell, where both relaxed the forms and the bands. HSE06 had no search of its own. The barrier has no spin polarisation. Single points at 420 eV, with the searches' k-points, then tested the lowest form and the highest saddle against r²SCAN's triplet and, if that lay under 2.5 eV above, against a start with opposite spins. Warnings about magnetism can come from those. A charged cell has a uniform background, and no correction, which would nearly cancel in a barrier. There is no zero-point, thermal, spin–orbit or added dispersion term.", "known_errors": "Against measured barriers of interstitials, r²SCAN missed 13 in covalent semiconductors, mostly silicon, by 0.11 eV on average (at worst 0.75 too low); 5 of H, Li and He in TiO₂, SnO₂ and In₂O₃ by 0.42 eV on average (at worst 1.15 too low); and 10 loosely measured ones, most in nitrides, by 0.43 eV on average (at worst 1.15 too low). HSE06 did about as well. None was of a halogen or in HfO₂, ZrO₂ or Al₂O₃, and a measured barrier can include trapping or be along a harder direction. The search can miss a lower form or path. A second one, with other random starts and twice the effort, moved 3 of 97 barriers by over 0.1 eV. VASP, on the same structures, came within 0.02 eV of 18 r²SCAN barriers of closed-shell defects in hosts with a gap, on average, and 0.11 at worst.", "doubts": ["Some of these results are doubtful; see the notes after them."], "migration_barrier_eV": {"r2SCAN": 0.51, "HSE06": 0.59}, "r2SCAN_barrier_is_for_travel": "along [0 0 1]", "directions": {"about": "These are r²SCAN's as relaxed, and those by extent count from form A. Directions and planes are in the conventional cell, and stand for their equivalents, which together may span more dimensions than one path does. All but the lowest had a lighter search, and so are upper bounds.", "r2SCAN_barriers_by_extent_of_travel_eV": {"along [0 0 1]": 0.51, "in all three dimensions": 2.07}, "if_it_never_rests_on_a_host_site": {"r2SCAN_barrier_eV": 0.16, "from_a_form_whose_r2SCAN_energy_is_eV": 0.36, "which_is": "Hf between the sites. Nearest to the guest are 6 O at 2.08 to 2.30 Å and 1 O at 2.51 Å."}}, "path": {"about": "Structures and energies here are r²SCAN's as relaxed, before the final single points, and energies count from form A. A letter stands for all of a form's copies by symmetry, and a hop may be taken either way. Up to five of the lowest forms are listed, with those on the path. Other atoms than those named may lie well off their sites.", "forms": {"A": {"r2SCAN_energy_eV": 0.0, "is": "Hf on a site of Zr, with a displaced Zr atom 3.0 Å from it. Nearest to the guest are 8 O at 2.05 to 2.42 Å."}, "B": {"r2SCAN_energy_eV": 0.02, "is": "Hf on a site of Zr, with a displaced Zr atom 3.0 Å from it. Nearest to the guest are 8 O at 2.04 to 2.34 Å."}, "C": {"r2SCAN_energy_eV": 0.09, "is": "Hf 0.3 Å from a site of Zr, with a displaced Zr atom 2.7 Å from it. Nearest to the guest are 8 O at 2.01 to 2.47 Å."}, "D": {"r2SCAN_energy_eV": 0.36, "is": "Hf between the sites. Nearest to the guest are 6 O at 2.08 to 2.30 Å and 1 O at 2.51 Å."}, "E": {"r2SCAN_energy_eV": 1.28, "is": "Hf on a site of Zr, with a displaced Zr atom 3.1 Å from it. Nearest to the guest are 8 O at 2.06 to 2.48 Å."}}, "hops": [{"hop": 1, "between": ["D", "D"], "largest_moves": "Hf by 1.0 Å", "r2SCAN_energies_along_it_eV": [0.36, 0.44, 0.51, 0.44, 0.36], "is_the_highest": true}, {"hop": 2, "between": ["D", "D"], "largest_moves": "Hf by 0.6 Å, O by 0.5 Å and O by 0.5 Å", "r2SCAN_energies_along_it_eV": [0.36, 0.45, 0.46, 0.45, 0.36]}], "a_sequence_of_hops_that_repeats": [1, 2], "at_the_highest_saddle": "Nearest to the guest are 6 O at 2.10 to 2.17 Å.", "r2SCAN_top_of_the_lowest_path_found_that_passes_through_A_as_relaxed_eV": 1.48}, "other_spins_with_energies_over_this_lowest_form": [{"unpaired_electrons": 2, "lowest_form_eV": {"r2SCAN_in_the_smaller_cell": 0.45}, "top_of_its_path_eV": {"r2SCAN_in_the_smaller_cell": 0.94}}], "r2SCAN_as_relaxed_by_sites_in_the_supercell_eV": {"96": 0.51, "324": 0.52, "96, for the larger cell's form and saddle": 0.51}, "structures": {"about": "The cells are the host's r²SCAN ones. The atoms are those within 4.5 Å of the guest, in Å from it, as r²SCAN relaxed them. The saddle needn't lie beside the lowest form.", "space_group": "I4_1/amd (141)", "conventional_cell_ang": [[6.624, 0.0, 0.0], [0.0, 6.624, 0.0], [0.0, 0.0, 5.988]], "supercell_ang": [[-9.935, 9.935, 8.982], [9.935, -9.935, 8.982], [9.935, 9.935, -8.982]], "lowest_form": ["Hf 0.00 0.00 0.00", "O -2.01 -0.13 0.39", "O 0.07 2.02 -0.43", "O 0.12 1.08 1.86", "O 2.19 -0.29 0.21", "O -1.16 -0.03 -1.93", "O 0.11 -1.35 1.80", "O 0.02 -2.30 -0.61", "O 1.27 0.31 -2.03", "Si 0.11 -0.16 2.92", "Zr 1.70 -1.73 -1.81", "Si 0.00 0.05 -3.05", "Zr 0.10 3.22 1.46", "Si -3.24 -0.14 1.46", "Si 0.10 3.21 -1.55", "Zr -3.25 -0.13 -1.55", "Si 3.38 -0.18 1.38", "Zr 0.09 -3.49 1.49", "O -1.99 3.18 1.02", "O -3.22 1.95 -1.12", "O 0.32 -1.43 -3.68", "Zr 3.65 0.10 -1.57", "Si -0.07 -3.68 -1.54", "O 2.19 3.23 1.01", "O -3.19 -2.23 -1.13", "O -1.98 -3.43 1.02", "O -1.12 -0.16 3.99", "O 3.42 2.08 -1.13", "O 2.18 -3.47 0.92", "O 1.32 -0.17 3.99", "O -3.22 1.08 2.52", "O 3.31 1.06 2.44", "O -1.11 3.16 -2.63", "O -3.22 -1.36 2.52", "O 1.32 3.18 -2.63", "O -0.04 1.09 -4.24", "O 3.59 -2.31 -1.09", "O 3.40 -1.39 2.46", "O 0.11 4.42 -0.49", "O -4.44 -0.15 0.37"], "highest_saddle": ["Hf 0.00 0.00 0.00", "O 2.04 -0.39 -0.29", "O -2.04 -0.39 0.29", "O 0.45 -1.40 1.53", "O -0.45 -1.40 -1.53", "O 0.45 1.76 1.19", "O -0.45 1.76 -1.19", "Si -1.90 -1.69 -0.74", "Si 1.90 -1.69 0.74", "Zr -1.83 1.91 0.79", "Zr 1.83 1.91 -0.79", "O -1.63 0.53 2.62", "O 1.63 0.53 -2.62", "Zr -1.78 -1.61 2.30", "Zr 1.78 -1.61 -2.30", "Si 1.70 1.78 2.26", "Si -1.70 1.78 -2.26", "O -1.77 -2.83 0.37", "O 1.77 -2.83 -0.37", "O 2.91 1.82 1.18", "O -2.91 1.82 -1.19", "O 1.69 0.52 3.28", "O -1.69 0.52 -3.28", "O 2.93 -1.69 1.93", "O -2.93 -1.69 -1.93", "O 1.65 3.93 -0.33", "O -1.65 3.93 0.33", "O -1.70 2.99 2.70", "O 1.70 2.99 -2.70", "O 3.86 1.77 -1.18", "O -3.86 1.77 1.18", "O -0.43 -1.55 4.10", "O 0.43 -1.55 -4.10", "Si -1.65 1.73 3.73", "Si 1.65 1.73 -3.73", "Zr 1.71 -1.55 3.82", "Zr -1.71 -1.55 -3.82"]}, "notes_on_the_results": {"doubts": ["In r²SCAN a form with the displaced host atom further from the guest, or the host further rearranged, lies up to 0.1 eV below the lowest compact form. It isn't the zero here, so the barrier may be too low by that much, or the defect may break up before it travels."]}, "warnings_in_any_run_including_those_set_aside": {"cutoff_below_recommended": "The cutoff of 420 eV is below the recommended 500 eV.", "changed_orbitals": "An atom's p, d or f electrons moved to other orbitals or atoms between two SCF runs.", "changed_spin": "The magnetic moment of an atom or the cell changed by 0.1 Bohr magnetons between two SCF runs.", "neb_electronic_states": "The barrier may be based on energies from two different electronic states.", "neb_end_point": "The first end point is at least 0.013 eV higher than another geometry on the same side of the energy maximum, so the barrier from this end point is underestimated.", "lost_moment": "An atom or the cell lost its initial magnetic moment."}, "run_times": ["a first look at one charge, with several r²SCAN relaxations side by side, in our DFT code (97 atoms): 638 s on 16 vCPUs (AMD EPYC).", "a stretch of the search, which is many r²SCAN relaxations and elastic bands, in our DFT code, 6 runs (97 to 325 atoms): 2,565 to 6,757 s each on 16 vCPUs (AMD EPYC).", "r²SCAN single point, in our DFT code, 6 runs (97 atoms): 12 to 24 s each on 16 vCPUs (AMD EPYC).", "r²SCAN single point, at the higher cutoff and on the finer mesh, in our DFT code, 5 runs (325 atoms): 105 to 124 s each on 16 vCPUs (AMD EPYC).", "relaxations in r²SCAN and then in HSE06, in our DFT code, 3 runs (97 atoms): 78 to 91 s each on 16 vCPUs (AMD EPYC).", "elastic bands in r²SCAN and then in HSE06, with their ends' relaxations, in our DFT code, 2 runs (97 atoms): 316 to 468 s each on 16 vCPUs (AMD EPYC).", "HSE06 single point, in our DFT code (97 atoms): 58 s on 16 vCPUs (AMD EPYC).", "r²SCAN single points that test a closed shell against spin-polarised states, in our DFT code (325 atoms): 371 s on 16 vCPUs (AMD EPYC).", "r²SCAN and HSE06 single points that test a closed shell against spin-polarised states, in our DFT code, 2 runs (97 atoms): 541 to 605 s each on 16 vCPUs (AMD EPYC)."]}